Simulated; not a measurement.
{"formula": "Na2Ti3O7", "space_group": "P2_1/m", "property": "a structure, formation energy and energy above competing phases from up to four learned potentials", "method": {"name": "a look by learned potentials, starting from the crystal as relaxed in r²SCAN", "program": "UPET 0.3.1; MACE 0.3.16; ASE 3.30", "run_in": "the learned potential PET-MAD", "as_run": ["Learned potentials relaxed the crystal again, with its symmetry kept, so the structure and all values here come from their relaxations and not from DFT's. They give no moments and no gap. This is PET-MAD's structure."], "in_general": "Up to four learned potentials, and not DFT, relax the crystal, its elements and its likeliest competing phases: PET-MAD 1.6 and PET-OMATPES, which learned r²SCAN, and PET-OMat and MACE-MPA-0, which learned PBE. The first that suits it gives the values. None has dispersion or tells magnetic orders apart. For nine in ten dense, nonmagnetic crystals, volume was within 1% of r²SCAN's, and energy above competing phases within 25 meV per atom. ASE relaxes each structure, and our own scripts compare their energies. A gas is taken as a solid, with a fixed correction to r²SCAN's gas in the potentials that learned that functional."}, "notes": ["potential | learned from | space group | volume (Å³ per atom) | formation energy (eV per atom) | height above the lowest mixture (meV per atom)", "Fixed settings of the potentials' relaxations of a crystal and its competing phases, unless a run says otherwise: BFGS moves the atoms and the cell together, in steps of up to 0.15 Å, until the forces are under 0.003 eV/Å or ten energies in a row lie within 0.04 meV per atom. It stops after 300 steps, or fewer in a cell of over 20 atoms, and has then settled only if its energy moved by under 2 meV per atom in the last fifth of those steps."], "structure": {"cell": {"a": 8.551, "b": 3.784, "c": 9.137, "beta": 101.72}, "sites": [["Na", "2e", -0.0015, 0.25, 0.1585], ["Na", "2e", 0.1811, 0.25, 0.5854], ["Ti", "2e", 0.5313, 0.25, 0.2802], ["Ti", "2e", 0.6473, 0.25, 0.985], ["Ti", "2e", 0.7496, 0.25, 0.6763], ["O", "2e", 0.3034, 0.25, 0.3171], ["O", "2e", 0.415, 0.25, 0.0436], ["O", "2e", 0.5153, 0.25, 0.7535], ["O", "2e", 0.6497, 0.25, 0.4626], ["O", "2e", 0.7189, 0.25, 0.1876], ["O", "2e", 0.8255, 0.25, 0.9087], ["O", "2e", 0.9445, 0.25, 0.6532]], "relaxed_in": "r²SCAN", "starting_structure": "a measured one from the Crystallography Open Database"}, "values": {"volume_in_a_learned_potential_at_its_own_relaxed_structure_in_Å³_per_atom": 12.05, "formation_energy_in_a_learned_potential_at_its_own_relaxed_structures_in_eV_per_atom": -3.033, "energy_above_competing_phases_in_a_learned_potential_at_its_own_relaxed_structures_in_meV_per_atom": 12}, "notes_on_the_results": {"notes": ["Learned potentials relaxed the crystal again, with its symmetry kept, so the structure and all values here come from their relaxations and not from DFT's. They give no moments and no gap. This is PET-MAD's structure.", "Relaxed Na₂Ti₃O₇: space group P2_1/m, 24 atoms in the primitive cell, 12.05 Å³ per atom, 3.46 g/cm³", "{\"group\": \"P2_1/m\", \"cell\": {\"a\": 8.539, \"b\": 3.791, \"c\": 9.125, \"beta\": 101.68}, \"sites\": [[\"Na\", \"2e\", -0.0022, 0.25, 0.1595], [\"Na\", \"2e\", 0.1802, 0.25, 0.5805], [\"Ti\", \"2e\", 0.5312, 0.25, 0.28], [\"Ti\", \"2e\", 0.6469, 0.25, 0.9848], [\"Ti\", \"2e\", 0.7496, 0.25, 0.6771], [\"O\", \"2e\", 0.3032, 0.25, 0.3167], [\"O\", \"2e\", 0.4145, 0.25, 0.0434], [\"O\", \"2e\", 0.5148, 0.25, 0.7535], [\"O\", \"2e\", 0.649, 0.25, 0.4632], [\"O\", \"2e\", 0.7186, 0.25, 0.1877], [\"O\", \"2e\", 0.8258, 0.25, 0.9084], [\"O\", \"2e\", 0.9446, 0.25, 0.6531]]}", "Neighbours: Na1 has 7 O at 2.45 to 2.71 Å. Na2 has 9 O (3 at 2.24 to 2.47 and 6 at 2.81 to 2.97 Å). Ti1 and Ti2 have 6 O at 1.77 to 2.19 Å [TiO₆ octahedron, uneven bonds, angles 78 to 105°]. Ti3 has 6 O (1 at 1.72 and 5 at 1.95 to 2.25 Å) [TiO₆ octahedron, uneven bonds, angles 76 to 104°]. O1 has 3 Ti (2 at 1.95 and 1 at 2.04 Å) and 2 Na at 2.71 and 2.81 Å. O2 has 4 Ti (2 at 1.97, 1 at 2.16 and 1 at 2.19 Å). O3 has 4 Ti (2 at 1.95, 1 at 2.18 and 1 at 2.25 Å, the nearest two 153° apart). O4 has 2 Ti at 1.77 and 1.97 Å (171° apart) and 2 Na at 2.47 Å. O5 has 2 Ti at 1.83 and 1.95 Å (108° apart) and 3 Na (1 at 2.45 and 2 at 2.84 Å). O6 has 2 Ti at 1.80 and 2.08 Å (106° apart) and 3 Na (1 at 2.46 and 2 at 2.57 Å). O7 has 1 Ti at 1.72 Å and 5 Na (1 at 2.24, 2 at 2.53 and 2 at 2.89 Å). The shortest Na–Ti distance is 3.03 Å, Ti–Ti 3.05 Å and Na–Na 3.48 Å.", "PET-MAD | r²SCAN | P2_1/m | 12.05 | −3.033 | 12", "PET-OMATPES | r²SCAN | P2_1/m | 12.05 | −2.992 | 14", "PET-OMat | PBE | P2_1/m | 12.48 | −2.758 | 4", "MACE-MPA-0 | PBE | P2_1/m | 12.47 | −2.703 | 4", "Each potential's energies are on its own scale. It relaxed the elements too, and the listed phases that were likeliest to compete: 16 compounds of other formulas. In PET-MAD the energy above these competing phases is 12 meV per atom, which is the height above the mixture.", "In PET-MAD and PET-OMATPES, the lowest mixture is 88% Na₄Ti₅O₁₂ (from the Materials Project, space group P-3) and 12% TiO₂ (from the Materials Project, space group I4_1/amd), by atoms. In PET-OMat and MACE-MPA-0, it is 75% Na₄Ti₅O₁₂ (from the Materials Project, space group P-3) and 25% Na₂Ti₆O₁₃ (from the Materials Project, space group C2/m), by atoms.", "Relaxing the crystal took 16 steps in PET-MAD, 16 steps in PET-OMATPES (from PET-MAD's result), 20 steps in PET-OMat and 33 steps in MACE-MPA-0."]}, "run_times": {"this_calculation": ["The learned potentials MACE-MPA-0, PET-MAD, PET-OMat and PET-OMATPES, relaxation in each, 22 runs: from 16 s (1 atom) to 3.1 min (91 atoms) on 4 vCPUs, summing to 21 min."]}}